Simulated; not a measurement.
{"formula": "MgTa3B8", "space_group": "P6/mmm", "property": "orbital make-up of the electronic states", "method": {"name": "r²SCAN, with Löwdin's projections of the states", "program": "our DFT code", "known_error": "In our tests on 61 crystals, our DFT code and VASP agreed within 0.05 eV on a centre and 1 point on a share nine times in ten, but another choice of orbitals often changes a share by 10 to 60% of itself, and typically moves a centre by 0.1 eV, or by 0.3 for an early metal's d and 0.7 for a metal's p."}, "notes": ["Our DFT code projects the states on free atoms' orbitals, made orthogonal by Löwdin's method, and our own script averages over energy, so counts and shares are approximate.", "A shell's centre is the mean energy of the middle 80% of its filled states, over all its element's atoms, and its marks are the means around their 10% and 90% points. Its count includes its share of the bonds, so a formally empty shell has one too.", "Energies are from the Fermi level, and states are counted down to −17 eV. A shell may have gaps between its marks, so its centre is a mean and needn't be a level. Weight in a distant band can pull a mark far out, and the centre too.", "Densities of states are of both spins, and are converged to about 5%, except beside narrow peaks and in dips. Those at the Fermi level are averaged over about 0.1 eV, so beside a steep edge they take in its tail.", "The rest of the states lies in shells that aren't named, such as most elements' outer s, or in no orbital, as between the atoms. Most metals' empty p shells aren't projected on, so their neighbours' counts and shares take in part of that weight.", "These states are calculated without spin–orbit coupling, which would split Ta 5d."], "values": {"filled_shells": {"Ta 5d": {"electrons_per_atom": 3.9, "centre_eV": -4.86, "lower_mark_eV": -10.4, "upper_mark_eV": -0.9}, "B 2p": {"electrons_per_atom": 2.6, "centre_eV": -5.98, "lower_mark_eV": -10.9, "upper_mark_eV": -2.4}}, "states_at_the_fermi_level_per_eV_per_atom": 0.24, "mean_states_per_eV_per_atom_in_ranges_from_the_fermi_level": {"−1.5 to 0 eV": 0.16, "−0.3 to 0 eV": 0.25, "0 to 0.3 eV": 0.2, "0 to 1.5 eV": 0.27}, "shares_at_the_fermi_level_percent": {"Ta 5d": 58, "B 2p": 32, "the rest": 10}, "states_at_the_fermi_level_per_eV_per_atom_of_its_element": {"Ta 5d": 0.55, "B 2p": 0.11}}, "structure": {"cell": {"a": 3.074, "c": 13.558}, "sites": [["Mg", "1a", 0, 0, 0], ["Ta", "1b", 0, 0, 0.5], ["Ta", "2e", 0, 0, 0.2588], ["B", "4h", "1/3", "2/3", 0.1316], ["B", "4h", "1/3", "2/3", 0.3783]], "relaxed_in": "r²SCAN", "starting_structure": "a calculated one, made by putting other elements into a structure from the Materials Project or the Crystallography Open Database and relaxing it with the learned potential PET-OMat"}, "ground_state": {"method": "r²SCAN", "program": "our DFT code", "energy_above_hull_meV_per_atom": 81, "magnetic_order": "none"}, "notes_on_the_results": {"notes": ["Within 1.5 eV of the Fermi level the density of states, per eV and atom and averaged over about 0.1 eV, is highest (0.38) at +1.15 eV. Within 1.5 eV of the Fermi level it is lowest (0.070) at −1.45 eV."]}, "run_times": {"this_property": ["Our DFT code, r²SCAN single point with density of states (12 atoms, 507 k-points, 3,125-point k-mesh for the density of states): 9 s on 16 vCPUs (AMD EPYC)."]}}